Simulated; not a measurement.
{"formula": "Ga4SnS7", "space_group": "Pc", "property": "relaxed structure and ground state", "method": {"name": "vdW-DF-cx", "program": "VASP 6.6.1", "in_general": "The crystal is relaxed with density functional theory in VASP, a plane-wave PAW code, using vdW-DF-cx, a nonlocal van der Waals functional, with spin. DFT starts from a learned potential's guess (PET-MAD or PET-OMat) where that lies near the starting structure, and from the starting structure too where the guess goes far. A few collinear magnetic orders are tried wherever a moment survives, and the relaxation keeps the starting symmetry unless such an order lowers it. All this is at 0 K, for perfectly ordered crystals, without zero-point energy, spin–orbit coupling or a Hubbard U. VASP gives the energies, forces and stresses, and our own optimiser moves the atoms and the cell, with the stress corrected for the finite cutoff."}, "structure": {"cell": {"a": 7.246, "b": 6.349, "c": 12.402, "beta": 106.8}, "sites": [["Ga", "2a", 0, 0.0622, 0], ["Ga", "2a", 0.2517, 0.4231, 0.5091], ["Ga", "2a", 0.3753, 0.2477, 0.2437], ["Ga", "2a", 0.5067, 0.0745, 0.0026], ["Sn", "2a", 0.8481, 0.3836, 0.1958], ["S", "2a", 0.0915, 0.0656, 0.1943], ["S", "2a", 0.2145, 0.2444, 0.925], ["S", "2a", 0.3763, 0.4124, 0.696], ["S", "2a", 0.4882, 0.2671, 0.4402], ["S", "2a", 0.6128, 0.06, 0.1964], ["S", "2a", 0.7318, 0.2695, 0.9543], ["S", "2a", 0.9577, 0.2744, 0.436]], "relaxed_in": "vdW-DF-cx", "starting_structure": "a measured one from the Crystallography Open Database", "before_relaxation": {"space_group": "Pc", "cell": {"a": 7.269, "b": 6.361, "c": 12.408, "beta": 106.56}, "sites": [["Ga", "2a", 0, 0.0627, 0], ["Ga", "2a", 0.2514, 0.4225, 0.5097], ["Ga", "2a", 0.3738, 0.2488, 0.2437], ["Ga", "2a", 0.5075, 0.0757, 0.0021], ["Sn", "2a", 0.8498, 0.3801, 0.1976], ["S", "2a", 0.0915, 0.0692, 0.1931], ["S", "2a", 0.2169, 0.2449, 0.9285], ["S", "2a", 0.368, 0.4135, 0.6951], ["S", "2a", 0.4828, 0.2634, 0.4391], ["S", "2a", 0.6094, 0.0647, 0.1948], ["S", "2a", 0.7327, 0.2652, 0.9536], ["S", "2a", 0.9613, 0.2716, 0.4375]]}}, "values": {"volume_Å3_per_atom": 22.76, "density_g_per_cm3": 3.78, "formation_energy_eV_per_atom": -0.677, "band_gap_eV": 2.32, "least_direct_gap_eV": 2.52, "magnetic_order": "none"}, "measured": ["Measured at an unlisted temperature: a = 7.269 Å, b = 6.361 Å, c = 12.408 Å and β = 106.56° (Luo et al., Chemistry of Materials, 2014; COD 4001920). The relaxed volume is 0.7% smaller. In the measured cell, the relaxed fractional coordinates put every atom within 0.06 Å of its measured place."], "notes_on_the_results": {"notes": ["Relaxed Ga₄SnS₇: space group Pc, 24 atoms in the primitive cell, 22.76 Å³ per atom, 3.78 g/cm³", "Neighbours: Ga1, Ga2, Ga3 and Ga4 have 4 S at 2.23 to 2.34 Å [GaS₄ tetrahedron, angles 101 to 119°]. Sn has 4 S at 2.67 to 2.96 Å [SnS₄, all to one side, with angles of 79, 80, 81 and 152°]. S1, S5, S6 and S7 have 2 Ga at 2.26 to 2.31 Å (101 to 104° apart) and 1 Sn at 2.67 to 2.96 Å. S2 and S4 have 3 Ga at 2.29 to 2.34 Å. S3 has 2 Ga at 2.23 and 2.24 Å (102° apart). The shortest Ga–Ga distance is 3.48 Å and Ga–Sn 3.51 Å.", "Formation energy: −0.677 eV per atom, from α-Ga (space group Cmce), white Sn (space group I4_1/amd; vdW-DF-cx puts this form 56 meV per atom lower than grey Sn) and orthorhombic S₈ (space group Fddd).", "Magnetism: no moments survive from a start with parallel spins.", "Band gap (vdW-DF-cx): 2.32 eV, indirect, from the zone-boundary point k = (0.5, 0, 0) to Γ. The least direct gap is 2.52 eV, at Γ. Here k is in the reciprocal axes of the conventional cell."]}, "run_times": {"this_calculation": ["The learned potential PET-MAD, first guess at the structure, which DFT may not use (24 atoms): 11 s on 4 vCPUs (AMD EPYC).", "VASP, vdW-DF-cx single point, 2 runs (24 atoms): 2.0 min (36 k-points) and 2.2 min (12 k-points, spin-polarised, light settings) on 32 vCPUs (AMD EPYC).", "The learned potential PET-OMat, finite-difference Hessian to precondition DFT's relaxation (24 atoms): 15 s on 4 vCPUs (AMD EPYC).", "VASP, vdW-DF-cx relaxation (24 atoms, 12 k-points, 4 steps): 5.2 min on 32 vCPUs (AMD EPYC).", "VASP, vdW-DF-cx single point with band energies (24 atoms, 24 k-points, bands at 96 k-points): 7.2 min on 32 vCPUs (Intel Xeon).", "Together these used 8.8 vCPU-hours."]}}